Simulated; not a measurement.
{"material": "amorphous Si₄₃B₃₁Al₂₀Y₆ oxynitride with 45% N", "family": "silicate glasses and oxynitrides", "design": {"base": "Si", "second": "Al", "second_percent": 20, "third": "Y", "third_percent": 6, "fourth": "B", "fourth_percent": 31, "nitrogen": 45}, "nominal_atomic_percent": {"Al": 8.33, "B": 12.92, "N": 26.25, "O": 32.08, "Si": 17.92, "Y": 2.5}, "method": "One cell of this glass, which learned potentials quenched from the melt and DFT then relaxed. One cell's values scatter about the glass's. Springs kept the hot anions from pairing. So fast a quench leaves more disorder than a real glass has, and the composition may really crystallise or unmix. VASP then calculated the cells in r²SCAN+rVV10 at one k-point, without spin. A cell counts as relaxed if no force is over 0.15 eV/Å. A learned potential proposes how the ions follow a strain or a field, and directions in which it slides are pinned. That can leave one cell's modulus a fifth too high. The moduli are Voigt's averages, an upper bound. Neighbours are counted within 1.32 times the cation's usual distance to its three nearest anions, and their means are over the cations. The mean bond length averages each kind of bond's median. The formation energy is from the elements' crystals and molecules, whose runs had their own cutoff and k-meshes, with no correction. The electrons' responses are plain r²SCAN's. The spectrum is of independent electrons on a finer mesh, with the empty bands raised by HSE06's shift. Tauc's line is fitted where α is 30,000 to 200,000 per cm, and no gap is given where it ends well below the cells' lowest transitions. The index is at 633 nm, from ε∞ in a finite field, with that spectrum's dispersion.", "check_against_measurements": {"summary": "Against measurements on dense films and bulk glasses of oxides and oxynitrides, this method's mean error, and its root-mean-square error in a change, were: density 1% low and 5% (45 cases); Young's modulus 18% low and 21% (29 cases); index 1% high and 3% (34 cases); dielectric constant κ 3% low and 37% (76 cases); Tauc gap 13% low and 23% (31 cases, and 1 with no value). Over amorphous materials of all sorts, they were 1% high and 2% for 50 bond lengths, and 1% high and 13% for 53 coordination numbers. No formation energy or thermal conductivity was compared.", "properties": {"density": {"bar": "met", "least_change_taken_as_resolved": "12%"}, "Young's modulus": {"bar": "missed, with an error in a change of 21% (23% among films), against a bar of 11% and 64% for predicting no change", "least_change_taken_as_resolved": "26%"}, "refractive index": {"bar": "missed, with an error in a change of 4.1% among films, against a bar of 3.5% and 19% for predicting no change", "least_change_taken_as_resolved": "7%"}, "dielectric constant κ": {"bar": "missed, with an error in a change of 37% (45% among films), against a bar of 15% and 90% for predicting no change", "least_change_taken_as_resolved": "45%"}, "Tauc gap": {"bar": "missed, with an error in a change of 23%, against a bar of 9% and 39% for predicting no change", "least_change_taken_as_resolved": "26%"}, "mean bond length": {"bar": "missed, with an error in a change of 2.7% among films, against a bar of 2% and 22% for predicting no change", "least_change_taken_as_resolved": "4%"}, "mean coordination number": {"bar": "missed, with an error in a change of 13% (15% among films), against a bar of 10% and 69% for predicting no change", "least_change_taken_as_resolved": "17%"}}}, "caution": "Some of these results are doubtful; see the notes after them.", "atoms_in_the_cell": {"Al": 8, "B": 13, "N": 27, "O": 32, "Si": 19, "Y": 2}, "density_g_per_cm3": 2.706, "youngs_modulus_gpa": 120.652, "mean_coordination": 3.857, "mean_bond_length_angstrom": 1.719, "formation_energy_ev_per_atom": -2.016, "static_dielectric_constant": 6.968, "refractive_index": 1.763, "tauc_gap_ev": 4.713, "bulk_modulus_gpa": 81.233, "shear_modulus_gpa": 48.166, "electronic_dielectric_constant": 3.037, "hse06_gap_between_levels_at_gamma_ev": 4.549, "failures": [], "structure_from_the_learned_potential": {"cubic_cell_side_angstrom": 10.655, "positions_angstrom": {"Al": [[0.384, 3.222, 2.685], [2.053, 8.896, 10.091], [8.658, 2.927, 8.881], [4.512, 9.198, 7.115], [3.38, 4.274, 9.954], [8.856, 3.947, 0.875], [2.241, 6.334, 0.683], [3.078, 1.626, 4.233]], "B": [[9.109, 0.444, 7.654], [1.809, 6.495, 3.326], [0.412, 5.704, 5.247], [6.965, 5.272, 10.099], [2.218, 3.841, 4.913], [5.878, 8.644, 0.463], [10.397, 10.288, 9.53], [9.183, 0.9, 3.265], [4.85, 6.598, 0.925], [5.8, 3.324, 9.19], [2.778, 4.221, 2.406], [9.769, 5.122, 7.221], [5.381, 0.187, 5.223]], "N": [[6.209, 2.984, 2.358], [9.851, 5.88, 6.005], [6.085, 4.119, 10.401], [1.533, 4.816, 5.727], [5.466, 1.181, 0.477], [2.167, 3.385, 3.479], [2.415, 5.577, 2.316], [3.753, 3.608, 1.309], [6.365, 9.493, 10.175], [1.912, 0.099, 4.356], [7.937, 1.326, 2.678], [4.899, 7.519, 7.822], [0.307, 5.271, 8.067], [8.011, 5.535, 0.341], [1.785, 3.009, 8.155], [9.661, 10.193, 3.732], [3.996, 6.146, 10.429], [7.176, 3.031, 5.217], [8.677, 4.293, 7.541], [6.76, 2.85, 8.229], [10.334, 1.746, 3.411], [5.127, 7.981, 1.298], [0.585, 0.84, 9.677], [0.477, 6.203, 3.914], [9.034, 10.306, 8.91], [9.669, 1.771, 7.796], [9.778, 4.439, 2.308]], "O": [[9.849, 3.812, 10.008], [5.622, 9.691, 5.868], [3.112, 5.278, 8.155], [8.282, 6.035, 3.939], [6.161, 0.712, 4.249], [4.222, 0.903, 5.48], [10.506, 6.396, 10.482], [8.081, 2.407, 0.225], [0.344, 9.151, 9.858], [0.275, 9.272, 5.957], [3.597, 9.796, 10.554], [3.771, 1.074, 2.653], [4.426, 3.128, 9.039], [5.395, 5.696, 1.797], [2.46, 7.634, 3.615], [6.674, 5.953, 8.946], [8.486, 8.175, 10.48], [7.083, 6.372, 6.345], [1.529, 0.711, 7.072], [1.722, 4.875, 10.363], [2.44, 7.729, 8.886], [7.468, 8.31, 8.004], [2.865, 1.489, 0.161], [9.47, 7.189, 2.003], [2.899, 9.278, 6.526], [0.792, 2.628, 1.099], [8.579, 8.243, 5.327], [2.039, 8.026, 0.959], [1.19, 0.071, 1.761], [4.671, 0.009, 8.381], [3.046, 2.956, 5.555], [8.757, 10.609, 6.422]], "Si": [[6.999, 1.795, 1.313], [5.446, 4.14, 1.381], [7.441, 3.465, 6.741], [7.903, 9.111, 9.325], [0.542, 0.294, 3.361], [9.652, 5.935, 3.038], [6.872, 2.148, 3.85], [6.523, 7.015, 7.735], [1.28, 1.249, 0.516], [0.224, 5.029, 9.702], [1.711, 4.557, 7.446], [9.442, 9.585, 5.326], [8.418, 6.65, 5.418], [4.955, 10.548, 9.996], [4.021, 1.841, 1.252], [9.076, 6.855, 0.491], [0.675, 1.715, 8.16], [1.666, 10.092, 5.957], [3.7, 6.765, 8.753]], "Y": [[3.124, 9.225, 2.419], [3.62, 1.827, 7.417]]}}, "structure_relaxed_by_dft": {"cubic_cell_side_angstrom": 10.631, "positions_angstrom": {"Al": [[0.378, 3.216, 2.699], [2.037, 8.888, 10.087], [8.621, 2.901, 8.891], [4.511, 9.196, 7.114], [3.449, 4.302, 9.975], [8.851, 3.923, 0.869], [2.15, 6.328, 0.646], [3.087, 1.622, 4.23]], "B": [[9.07, 0.449, 7.613], [1.796, 6.487, 3.315], [0.399, 5.711, 5.24], [6.954, 5.259, 10.069], [2.217, 3.856, 4.9], [5.918, 8.632, 0.501], [10.356, 10.287, 9.522], [9.168, 0.885, 3.25], [4.818, 6.604, 0.937], [5.779, 3.298, 9.17], [2.748, 4.226, 2.387], [9.727, 5.109, 7.217], [5.407, 0.185, 5.22]], "N": [[6.216, 2.986, 2.35], [9.808, 5.857, 5.997], [6.058, 4.114, 10.375], [1.536, 4.833, 5.707], [5.453, 1.183, 0.467], [2.163, 3.385, 3.473], [2.379, 5.577, 2.284], [3.75, 3.605, 1.308], [6.378, 9.478, 10.164], [1.909, 0.096, 4.362], [7.937, 1.331, 2.651], [4.868, 7.516, 7.812], [0.297, 5.271, 8.054], [8.026, 5.504, 0.309], [1.753, 3.005, 8.085], [9.644, 10.147, 3.716], [3.971, 6.157, 10.408], [7.167, 3.064, 5.191], [8.636, 4.29, 7.556], [6.725, 2.807, 8.21], [10.313, 1.737, 3.421], [5.132, 7.974, 1.304], [0.563, 0.867, 9.65], [0.459, 6.216, 3.911], [9.006, 10.29, 8.878], [9.618, 1.778, 7.749], [9.753, 4.425, 2.311]], "O": [[9.849, 3.77, 9.987], [5.644, 9.67, 5.878], [3.115, 5.277, 8.121], [8.236, 6.012, 3.924], [6.198, 0.715, 4.256], [4.239, 0.902, 5.461], [10.57, 6.33, 10.533], [8.065, 2.393, 0.189], [0.331, 9.162, 9.891], [0.271, 9.216, 5.937], [3.588, 9.767, 10.512], [3.771, 1.079, 2.65], [4.396, 3.118, 9.016], [5.378, 5.693, 1.805], [2.472, 7.614, 3.621], [6.645, 5.956, 8.934], [8.51, 8.114, 10.393], [7.032, 6.338, 6.329], [1.505, 0.682, 7.068], [1.759, 4.807, 10.316], [2.383, 7.703, 8.885], [7.436, 8.3, 7.963], [2.856, 1.48, 0.146], [9.434, 7.177, 1.998], [2.901, 9.25, 6.518], [0.806, 2.639, 1.116], [8.539, 8.204, 5.309], [2.036, 8.02, 0.976], [1.188, 0.093, 1.761], [4.678, 0.01, 8.354], [3.054, 2.965, 5.543], [8.738, 10.573, 6.384]], "Si": [[6.981, 1.781, 1.296], [5.443, 4.142, 1.388], [7.426, 3.438, 6.741], [7.887, 9.085, 9.289], [0.544, 0.283, 3.362], [9.614, 5.923, 3.038], [6.876, 2.16, 3.832], [6.485, 7.003, 7.717], [1.27, 1.263, 0.508], [0.259, 4.97, 9.682], [1.711, 4.57, 7.422], [9.416, 9.535, 5.303], [8.37, 6.614, 5.408], [4.957, 10.511, 9.973], [4.01, 1.836, 1.239], [9.09, 6.822, 0.478], [0.645, 1.725, 8.114], [1.656, 10.051, 5.952], [3.667, 6.767, 8.738]], "Y": [[3.129, 9.2, 2.427], [3.606, 1.824, 7.396]]}}, "notes_on_the_results": {"known_limit": "Over the 6 cells of amorphous Si₄₃B₃₁Al₂₀Y₆ oxynitride with 45% N, 11 of the 79 B atoms have only two neighbours. The learned potential's fast quench often leaves such atoms, so boron's coordination here, and the properties that depend on it, needn't be a real glass's."}, "run_times": ["melt and quench on the learned potential PET-MAD-S 1.6 (with VASP's single points, to correct its pressure), 6 runs (101 to 103 atoms): 7,199 to 8,306 s each on 4 vCPUs (AMD EPYC).", "r²SCAN+rVV10 relaxation in VASP, 6 runs (101 to 103 atoms): 221 to 922 s each on 16 vCPUs (AMD EPYC, Intel Xeon).", "r²SCAN response to a field in VASP, 4 runs (101 to 103 atoms): 880 to 1,828 s each on 16 vCPUs (AMD EPYC).", "r²SCAN+rVV10 force constants in VASP, 4 runs (101 to 103 atoms): 406 to 502 s each on 16 vCPUs (AMD EPYC, Intel Xeon).", "r²SCAN+rVV10 elastic constants in VASP, 6 runs (101 to 103 atoms): 460 to 838 s each on 16 vCPUs (AMD EPYC, Intel Xeon).", "HSE06 levels in VASP, 4 runs (101 to 103 atoms): 104 to 136 s each on 16 vCPUs (AMD EPYC, Intel Xeon).", "r²SCAN optical spectrum in VASP, 4 runs (101 to 103 atoms): 310 to 420 s each on 16 vCPUs (AMD EPYC, Intel Xeon)."]}